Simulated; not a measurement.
{"formula": "ScCrRh6", "space_group": "P4/mmm", "property": "magnetic ordering temperature, exchange couplings and magnons", "method": {"name": "r²SCAN linear response, with a classical Monte Carlo", "program": "The DFT code and UppASD 6.0.2"}, "notes": ["The spins are turned slightly, with all the electrons free to relax, and the energy is mapped on E = −Σ J e·e over pairs of unit vectors, so a positive J favours parallel spins.", "The Curie–Weiss temperature is much rougher than an ordering temperature, and can have the wrong sign where couplings compete.", "A coupling's neighbours are the number of such pairs that an atom of its first site has, on average.", "The remaining notes are on the crystal's structure and ground state.", "r²SCAN puts the magnetic metals Cr, Fe and Co too low in energy beside many of their compounds, so one that has been made can seem unstable, most of all where that element is among its competing phases.", "r²SCAN can give a metal moments that are too large, or that the real one lacks, and can choose the wrong order."], "caution": "Some of these results are doubtful; see the notes after them.", "structure": {"cell": {"a": 5.444, "c": 3.827}, "sites": [["Sc", "1a", 0, 0, 0], ["Cr", "1c", 0.5, 0.5, 0], ["Rh", "2f", 0, 0.5, 0], ["Rh", "4k", 0.259, 0.259, 0.5]], "relaxed_in": "r²SCAN", "starting_structure": "a calculated one from the Alexandria database"}, "values": {"neel_temperature_K": 498, "mean_field_temperature_K": 621, "curie_weiss_temperature_K": -41, "model_keeps_the_order": true, "magnon_bandwidth_meV": 236, "fastest_magnon_speed_km_per_s": 80, "mean_spins_with_what_they_induce_μB": {"Cr": 1.72}, "chief_couplings": [{"pair": "Cr–Cr", "distance_Å": 3.83, "neighbours": 2, "spins": "opposed", "J_meV": -21.5}, {"pair": "Cr–Cr", "distance_Å": 5.44, "neighbours": 4, "spins": "parallel", "J_meV": 12.4}, {"pair": "Cr–Cr", "distance_Å": 6.65, "neighbours": 8, "spins": "opposed", "J_meV": -6.6}, {"pair": "Cr–Cr", "distance_Å": 9.39, "neighbours": 8, "spins": "parallel", "J_meV": 1.7}, {"pair": "Cr–Cr", "distance_Å": 10.86, "neighbours": 8, "spins": "parallel", "J_meV": 1.8}, {"pair": "Cr–Cr", "distance_Å": 10.89, "neighbours": 4, "spins": "parallel", "J_meV": 1.2}, {"pair": "Cr–Cr", "distance_Å": 11.54, "neighbours": 8, "spins": "opposed", "J_meV": 0.9}]}, "ground_state": {"method": "r²SCAN", "program": "dft", "energy_above_hull_meV_per_atom": 17, "magnetic_order": "antiferromagnetic"}, "notes_on_the_results": {"notes": ["In this calculation it is a metal.", "All of one atom's couplings add up to: Cr +161 meV. In such a sum each counts as positive where it favours this order. The model fades them out between 12 and 24 Å, and each sum is of the faded ones, though the chief couplings are given whole. In the model, parallel spins lie 86 meV per spin above this order, with the structure held.", "In the model this order is stable against every small turn, so no spiral, canting or other order lies lower.", "The magnons are from linear spin-wave theory without anisotropy. The long waves' speed in the slowest direction couldn't be settled. The higher magnons would be broadened by the electrons' spin flips.", "The response is on a k-mesh of 567 points, with a smearing of 0.1 eV.", "A metal's distant couplings converge slowly. In our test on 142 metals of up to 16 atoms, by the force theorem, a k-mesh 1.5 times as fine, with the couplings faded out by 36 Å, changed the mean-field temperature by a median 1%. It changed those stiffnesses and magnon speeds that we would give as values by a median 3%, and one in ten by over 14%, and it reversed the order's stability against small turns in 9 of the metals."]}, "run_times": {"this_property": ["r²SCAN single point (16 atoms, 64 k-points, spin-polarised, light settings): 16 s on 4 vCPUs (AMD EPYC).", "r²SCAN single point with exchange couplings (16 atoms, 567 k-points, spin-polarised): 10 min on 16 vCPUs (Intel Xeon).", "UppASD, classical Heisenberg Monte Carlo temperature scan with the model's ground state and spin waves (2 spins and 512 couplings per cell, supercells of some thousands of spins): 3.5 min on 2 vCPUs (Intel Xeon).", "Together these used 2.8 vCPU-hours."]}}